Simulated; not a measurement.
{"material": "amorphous Hf₅₆Al₂₀Zr₁₇Nb₇ oxide", "nominal_atomic_percent": {"Al": 6.81, "Hf": 19.08, "Nb": 2.39, "O": 65.93, "Zr": 5.79}, "how_its_cells_were_made": "The learned potential PET-MAD-S 1.6 cooled 6 melts of about 99 atoms (starting temperature 4200 to 4500 K) at 92 to 99 K/ps, with its pressure corrected to DFT's, to 45% of their starting temperature, and then to 300 K in a few ps. VASP, in r²SCAN+rVV10 without spin, then relaxed each glass's atoms and volume at 0 K. Springs kept the hot anions from pairing. So fast a quench leaves more disorder than a real glass has, and the composition may really crystallise or unmix.", "cell": "Number 2 of 6. One cell's values scatter about the glass's.", "atoms_in_the_cell": {"Al": 6, "Hf": 19, "Nb": 2, "O": 64, "Zr": 6}, "structure": {"method": "A learned potential's quench, last relaxed in r²SCAN+rVV10 by our DFT code.", "cubic_cell_side_angstrom": 10.627, "positions_angstrom": {"Al": [[2.81, 0.91, 4.77], [3.33, 4.36, 4.28], [2.76, 4.48, 1.15], [3.8, 6.49, 6.11], [10.01, 7.73, 2.54], [2.35, 7.04, 3.94]], "Hf": [[5.59, 9.95, 0.62], [5.46, 7.87, 4.0], [8.71, 9.68, 7.77], [6.07, 7.71, 7.72], [0.32, 1.43, 7.4], [0.08, 3.19, 0.89], [8.47, 2.43, 5.63], [3.17, 1.3, 10.55], [8.84, 3.82, 9.02], [3.48, 7.36, 9.52], [5.0, 2.36, 2.66], [3.26, 10.0, 7.3], [5.85, 0.21, 5.71], [7.7, 4.98, 2.8], [7.77, 7.23, 10.39], [8.49, 6.51, 5.49], [5.93, 1.89, 8.45], [8.68, 0.72, 0.0], [7.56, 10.28, 3.1]], "Nb": [[0.07, 1.32, 3.39], [2.84, 4.34, 7.97]], "O": [[9.48, 4.09, 2.33], [2.42, 0.39, 8.84], [0.25, 9.86, 7.54], [4.06, 0.59, 1.69], [4.19, 6.26, 7.83], [6.0, 9.04, 2.41], [4.66, 0.82, 7.31], [8.52, 4.38, 4.84], [9.17, 0.71, 6.56], [3.73, 5.53, 0.09], [1.61, 0.23, 3.57], [6.08, 1.02, 3.88], [8.8, 1.17, 3.95], [1.91, 5.81, 8.81], [4.57, 8.88, 8.58], [1.74, 10.57, 0.59], [10.54, 1.28, 9.35], [2.18, 2.94, 0.41], [4.16, 6.06, 4.39], [5.02, 0.76, 9.88], [4.03, 8.62, 0.51], [9.54, 7.16, 0.93], [7.9, 7.97, 8.54], [4.23, 3.33, 8.8], [10.4, 5.87, 6.06], [5.05, 3.01, 0.7], [1.78, 5.31, 3.97], [7.01, 6.24, 6.68], [0.97, 2.9, 2.86], [1.67, 7.92, 0.11], [3.96, 10.26, 5.2], [6.78, 3.73, 8.97], [10.59, 2.56, 5.03], [7.25, 9.12, 0.1], [7.12, 0.7, 1.38], [3.71, 4.1, 2.56], [1.58, 3.1, 7.71], [4.89, 7.94, 5.98], [10.56, 7.61, 8.8], [6.46, 3.58, 3.16], [8.85, 5.74, 9.47], [9.24, 9.28, 2.77], [3.56, 8.17, 3.21], [1.13, 5.15, 1.21], [9.53, 6.37, 3.57], [6.77, 9.68, 7.15], [2.21, 8.42, 8.17], [9.42, 3.09, 7.29], [1.93, 0.75, 6.26], [6.99, 6.57, 3.87], [3.6, 2.44, 4.35], [9.5, 9.69, 9.81], [6.71, 1.99, 6.47], [9.3, 8.25, 6.24], [2.23, 7.39, 5.7], [6.84, 9.27, 4.71], [1.12, 7.88, 2.87], [7.65, 0.93, 8.95], [5.86, 6.76, 9.65], [3.22, 4.64, 6.13], [10.16, 1.21, 1.58], [0.08, 4.16, 9.76], [6.99, 5.53, 0.98], [8.78, 2.78, 0.1]], "Zr": [[5.58, 4.67, 10.36], [0.52, 7.6, 6.92], [10.59, 4.51, 4.08], [2.46, 9.08, 1.75], [0.23, 6.17, 10.2], [0.87, 9.59, 9.51]]}}, "density": {"method": "The volume that VASP's r²SCAN+rVV10 gave after the learned potential's quench.", "known_error": "It was 4% from the measured density (root mean square) in 45 oxide glasses and dense films.", "g_per_cm3": 7.35}, "thermal_conductivity": {"method": "Calculated by the harmonic theory of Allen and Feldman, in r²SCAN+rVV10 without spin, by our plane-wave PAW DFT code. That relaxed the cell's atoms again at its volume, to 0.003 eV/Å, and found its force constants by perturbation theory, at 500 eV and Γ. They were interpolated to 4×4×4 wavevectors, with the long-ranged forces of the Born charges. A mode's diffusivity sums its couplings to the others by the heat flux, and we gave that sum's delta function a Gaussian's standard deviation of 1.2 meV, which is four spacings of the lower half of the modes. The modes have Bose–Einstein statistics, and the structure is frozen at every temperature. Anharmonicity, the long free paths of sound waves, any electrons' heat and a film's interfaces are left out.", "known_error": "It usually reads low, and it failed its check on films. For about 55 bulk oxide glasses at room temperature, it gave a median 0.8 of the measured value, and 0.65 to 1.1 for eight in ten. About a quarter of those were measured as diffusivities, which we multiplied by our own heat capacities. For 19 oxide and nitride films the median was 0.8 too, but that range was 0.5 to 1.6, and it predicted the changes between one laboratory's films no better than assuming none. In–Zn and In–Ga–Zn oxides read 0.45 to 0.75, and no oxide of Hf or Zr could be checked. Other temperatures are nearly unchecked, and the cold values can be much lower still, as Si₃N₄'s was at 100 K.", "cautions": ["Some of these results are doubtful; see the notes after them."], "at_300_k_w_per_m_k": 0.864, "along_x_y_and_z_at_300_k_w_per_m_k": [0.885, 0.84, 0.869], "by_temperature_w_per_m_k": {"100 K": 0.403, "150 K": 0.568, "200 K": 0.697, "250 K": 0.794, "300 K": 0.864, "400 K": 0.955, "500 K": 1.01, "600 K": 1.04}, "notes_on_the_results": {"cautions": ["In this cell, some interpolated modes away from Γ are imaginary, and are left out."]}}, "dielectric_response": {"method": "Perturbation theory in r²SCAN+rVV10 by our DFT code, on a shifted 2×2×2 mesh, with the ions' part from the harmonic modes at Γ. One soft mode can dominate that part in a cell.", "known_error": "These weren't themselves checked against measurements. In 356 oxide cells both constants were a median 2% above those of a method in VASP, whose static constant erred by about 25% against measured oxides. That one was 1.6 to 1.8 times too high for five of nine films with much La or Zr, and only 0.4 to 0.6 of the four highest measured constants, those of Nb₂O₅, SrTa₂O₆, LaLuO₃ and a bismuth borate.", "electronic_dielectric_constant": 4.16, "static_dielectric_constant": 19.1, "mean_born_charges_e": {"Al": 3.05, "Hf": 4.99, "Nb": 5.16, "O": -2.39, "Zr": 4.89}}, "run_times": ["r²SCAN+rVV10 relaxation, perturbation theory with a field and Allen–Feldman sums in our DFT code (97 atoms): 482 s on 16 vCPUs (AMD EPYC)."]}